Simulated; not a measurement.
{"property": "formation energy and charge levels of a defect in a 2D semiconductor or insulator", "host": "monolayer GeSe (puckered)", "formula": "GeSe", "defect": "Sn on a site of Ge", "symbol": "Sn_Ge", "series": ["Atoms on a site of Ge, in monolayer GeSe, with what is put in changing", "Monolayers with Sn on the site of a cation, with the host changing"], "method": "Plane-wave PAW DFT in our DFT code, on a free-standing monolayer that repeats only in its plane, with no symmetry and no vibrations. r²SCAN+rVV10 made 77 rough relaxations in a cell of 48 sites at one k-point, from different sites, remade bonds, random moves and net spins, and from the lowest neutral shapes among 120 relaxations in the learned potential PET-MAD and in another. r²SCAN+rVV10 relaxed the lowest few at each charge in the main cell of 100 sites at Γ, and HSE06, which has no dispersion here, relaxed the lowest few of those, and each charge's shape at the next. r²SCAN+rVV10 also tried HSE06's lowest. rev-vdW-DF2 relaxed only r²SCAN+rVV10's lowest, or failing that HSE06's. Each of these three functionals has its own lattice, which is held. Forces were brought under 0.025 eV/Å. The charges from −2 to +2 were tried. The screened hybrid is a single point on HSE06's structure. It is r²SCAN with a share of exact exchange that follows the sheet's calculated screening, from 8% at short range to 100% at long range. Spin–orbit coupling is only in the values that name it, which are single points with any moment along the normal. Each listed charge's lowest state in the main cell was tested by our DFT code's search for lower electronic states. A charged cell is corrected to a lone defect by our own form of the dielectric-slab correction (after Komsa and others, Phys. Rev. X 4, 031044), with r²SCAN+rVV10's static polarisabilities and the far atoms' potentials.", "lab_check_and_known_error": "This kind missed its lab check for levels, sites and ionisation energies, and passed it for the type of doping. The levels were measured by tunnelling in Mo and W dichalcogenides on substrates, while these sheets are free, and are themselves uncertain by 0.1 to 0.35 eV. With spin–orbit shifts added, HSE06's one-electron levels missed 21 measured depths by 0.30 eV on average (14% of the gap, against a mark of 10%), mostly by being shallower, and ordered 87% of clearly different pairs rightly. Its charge transition levels missed 12 by 0.29 eV (15%), the screened hybrid's by 0.27 (14%), and both ordered only 55% rightly. HSE06 had the measured type of doping in 24 of 26 cases, and the site, shape or spin in 10 of 14, some of them measured on thicker crystals, and two hosts' ionisation energies missed by 3% on average. Before doubtful measurements were set aside those were 25 of 29, 10 of 15 and, for three hosts, 6%. No formation energy was checked against a measurement. In r²SCAN+rVV10, and mostly in Mo and W dichalcogenides, a cell about twice as large moved formation energies and levels by 0.02 eV on average (under 1% of the mean energy or gap), though a shallow carrier's can move by 0.2. In that functional VASP repeated 49 formation energies to 0.02 eV on average (0.7% of their mean size), and 99 levels to under 0.01 eV (0.3% of the gap). In 59 cases from across this kind, a search with three times the starts found an HSE06 state that was over 0.1 eV lower (4% of a typical gap) at 10 of 195 charges, by up to 0.85 eV, though at none in a Mo or W dichalcogenide.", "definitions": "A defect counts as named while its guests stay near their sites and no other atom leaves its own by most of a bond. Other defects of the same atoms, such as swaps, weren't searched in full. Charge transition levels are thermodynamic, between the lowest shapes and spins found at each charge, and include the weakly screened energy of charging a sheet in vacuum. Of the band gaps, only the screened hybrid's and G₀W₀'s have that energy too, so a level just beyond another method's edge (a negative depth) can be inside a free sheet's gap. The screened hybrid's depths can be a few tenths of an eV too large, as its gap is mostly wider than G₀W₀'s and lacks spin–orbit coupling. A substrate or a dielectric would narrow the gap, and make donors and acceptors shallower. A carrier spreads over the cell if its mean weight on the outer half of the atoms is over 60% of that on all. A charge that is only such a carrier isn't counted, and a method that doesn't hold a charge has no value for its levels. A defect that is positive at mid-gap acts as a donor, and one that is negative as an acceptor, while a neutral one may still be a deep trap. There two charges are given where a level lies within 0.1 eV, and a neutral defect's spread carrier counts as given up. The screening length is 2π times the in-plane polarisability. One-electron levels are Kohn–Sham eigenvalues above that method's valence band, aligned by the far atoms with no charge correction. They're among the ten bands on either side of the last filled one, less those that spread over the cell. Without spin or spin–orbit coupling each holds two electrons. HSE06's solid reservoirs have r²SCAN+rVV10's cells, which are scaled to its own minimum unless they hold layers, chains or molecules. In a limit that is rich in one of the host's elements, the monolayer sets the other's, and no further compound is considered. A method in which the monolayer is unstable against its elements has no such limits. Heights count from the bent sheet, and nearest atoms are in Å from the defect's middle, with z along the normal. Moments are Hirshfeld's. A small v is a vacancy.", "notes": ["Sn_Ge(-2) fits the model of its charge poorly, so its correction is less sure.", "In r²SCAN+rVV10 the level to the charge +2 lies well inside the valence band, and isn't listed.", "At the charge +1, r²SCAN+rVV10 didn't hold a further hole at the defect.", "At the charge -1, HSE06 didn't hold a further electron at the defect.", "In the screened hybrid the charge -2 isn't listed as stable, since it's the lowest only at Fermi levels where the perfect sheet itself traps carriers, or within 0.05 eV of those."], "host_values": {"lattice_constants_Å": {"HSE06": [3.798, 4.605], "r²SCAN+rVV10": [3.765, 4.633], "rev-vdW-DF2": [3.96, 4.285]}, "bonds_in_HSE06_Å": {"Ge–Se": [2.52, 2.57]}, "band_gap_eV": {"HSE06": 1.91, "screened hybrid": 2.65, "r²SCAN+rVV10": 1.61, "rev-vdW-DF2": 1.19, "r²SCAN+rVV10 with spin–orbit coupling": 1.57, "G₀W₀ from r²SCAN, on HSE06's structure": 2.65}, "valence_band_from_the_vacuum_eV": {"HSE06": -5.12, "screened hybrid": -5.51, "r²SCAN+rVV10": -4.99, "rev-vdW-DF2": -4.71, "r²SCAN+rVV10 with spin–orbit coupling": -4.97}, "static_screening_length_in_r²SCAN+rVV10_Å": 46.0, "carriers_trapped_by_the_perfect_sheet": {"about": "In the same cells and methods, the sheet with no defect was searched for a pair of holes or of electrons that traps itself, from joined atoms and broken bonds, and in HSE06 for a single carrier, from a few distortions. A positive depth means that they are lower trapped than in the band, and a negative one that the state is metastable. No barrier to trapping was calculated, and none of this was checked against a measurement.", "states": [{"carriers": "an electron", "structure_in_HSE06": "No bond is made or broken. The largest moment is 0.23 μB, on Ge.", "transition": "(0/-1)", "below_the_conduction_band_eV": {"HSE06": -0.34, "screened hybrid": 0.04}}, {"carriers": "two electrons", "structure_in_HSE06": "Of the host's atoms, these have drawn together: Ge–Ge from 3.94 to 2.61 Å, Ge–Se from 3.45 to 2.61 Å and Ge–Se from 3.45 to 2.74 Å. Of the host's atoms, these have drawn apart: Ge–Se from 2.57 to 3.12 Å, Ge–Se from 2.57 to 3.16 Å and Ge–Se from 2.57 to 3.47 Å. The sheet bends by 0.3 Å across the cell.", "transition": "(0/-2)", "below_the_conduction_band_eV": {"HSE06": -0.17, "screened hybrid": 0.22, "r²SCAN+rVV10": -0.33}}]}, "formation_energy_eV_per_formula_unit": {"HSE06": -0.36, "r²SCAN+rVV10": -0.17, "rev-vdW-DF2": -0.29}}, "formation_energy_when_neutral_eV": {"from α-Sn and diamond-structure Ge": {"HSE06": -0.38, "r²SCAN+rVV10": -0.43, "rev-vdW-DF2": -0.35}, "on the two limits": "They are lower bounds, since a guest's own compounds with the host's elements may form first, which can raise them by several eV.", "Ge-rich, with Sn from α-Sn": {"HSE06": -0.38, "r²SCAN+rVV10": -0.43, "rev-vdW-DF2": -0.35}, "Se-rich, with Sn from α-Sn": {"HSE06": -0.74, "r²SCAN+rVV10": -0.6, "rev-vdW-DF2": -0.64}}, "charge_with_the_Fermi_level_at_mid_gap": {"HSE06": "0", "screened hybrid": "0", "r²SCAN+rVV10": "0", "rev-vdW-DF2": "0"}, "charges_stable_within_the_gap": {"HSE06": [0], "screened hybrid": [0]}, "charge_transition_levels": [{"transition": "(0/-2)", "from_the_vacuum_eV": {"HSE06": -2.89, "screened hybrid": -2.89, "r²SCAN+rVV10": -2.92, "rev-vdW-DF2": -2.96, "r²SCAN+rVV10 with spin–orbit coupling": -2.93}, "above_the_valence_band_eV": {"HSE06": 2.22, "screened hybrid": 2.62, "r²SCAN+rVV10": 2.07, "rev-vdW-DF2": 1.75, "r²SCAN+rVV10 with spin–orbit coupling": 2.04}, "below_the_conduction_band_eV": {"HSE06": -0.32, "screened hybrid": 0.03, "r²SCAN+rVV10": -0.46, "rev-vdW-DF2": -0.56, "r²SCAN+rVV10 with spin–orbit coupling": -0.48}, "notes_on_the_results": {"caution": ["In HSE06 and the screened hybrid the perfect sheet's own level for trapped electrons is deeper than this one or within 0.2 eV of it, so in this step the defect holds them little better, if at all."]}}], "agreement_of_the_methods": "HSE06, r²SCAN+rVV10 and rev-vdW-DF2 agree on the sign of the formation energy from the elements, and span 0.08 eV, or 19% of the largest. HSE06, screened hybrid, r²SCAN+rVV10 and rev-vdW-DF2 agree on its charge at mid-gap. From the vacuum, the 4 functionals' (0/-2) levels span 0.07 eV, or 4% of HSE06's gap.", "states": [{"charge": 0, "method": "HSE06", "net_spin_μB": 0, "structure": "One Sn lies 0.23 Å outwards and 0.07 Å sideways from a site of Ge, with 3 Se at 2.71 and 2.75 (×2) Å.", "Bader_charges_e": ["Sn +0.91"], "one_electron_levels_in_the_gap_eV": {"HSE06": [], "r²SCAN+rVV10 with spin–orbit coupling": []}, "nearest_atoms": ["Sn 0.00 0.00 1.61", "Se 0.00 0.53 -1.05", "Se -2.00 -1.87 1.32", "Se 1.99 -1.87 1.32", "Se 1.91 2.86 1.21", "Se -1.92 2.86 1.21", "Ge -1.91 -2.35 -1.15", "Ge -3.85 -0.10 1.38", "Ge 1.91 -2.35 -1.15", "Ge 3.85 -0.10 1.38", "Ge -1.91 2.23 -1.23", "Ge 1.91 2.23 -1.23"]}, {"charge": -2, "method": "HSE06", "net_spin_μB": 0, "structure": "One Sn lies 0.42 Å outwards and 0.53 Å sideways from a site of Ge, with 2 Se at 2.73 and 2.85 Å and 1 Ge at 2.79 Å. From it, that site's other neighbours are 1 Se at 3.44 Å. Of the host's atoms, these have drawn apart: Ge–Se from 2.57 to 3.42 Å. The sheet bends by 0.5 Å across the cell.", "Bader_charges_e": ["Sn +0.58"], "one_electron_levels_in_the_gap_eV": {"HSE06": ["0.97: filled, 48% on Ge, 27% on Se, 25% on Sn"], "r²SCAN+rVV10 with spin–orbit coupling": ["1.00 (×2): filled"]}, "charge_correction_eV": 2.26, "nearest_atoms": ["Sn 0.00 0.00 2.09", "Se -0.43 0.46 -0.57", "Ge 2.78 -0.16 1.96", "Se 1.46 -2.41 1.69", "Se -2.51 -2.26 1.45", "Se 1.37 3.01 1.40", "Se -2.41 2.86 1.49", "Ge 1.40 -2.46 -0.79", "Ge -2.36 2.09 -0.90", "Ge 1.39 2.15 -1.00", "Ge -2.43 -2.50 -0.99", "Ge -4.26 -0.49 1.65"]}], "run_times": ["r²SCAN+rVV10 single point in our DFT code (48 atoms): 20 s on 4 vCPUs (AMD EPYC).", "r²SCAN+rVV10 rough relaxations of the search, up to eight in turn, in our DFT code, 19 runs (48 atoms): 61 to 1,634 s each on 4 vCPUs (AMD EPYC, Intel Xeon).", "relaxations with a learned potential, and not DFT (48 atoms): 9 s on one shared H100.", "relaxations with the learned potential PET-MAD, and not DFT (48 atoms): 91 s on 16 vCPUs (AMD EPYC).", "r²SCAN+rVV10 single point in our DFT code, 4 runs (100 atoms): 39 to 132 s each on 16 vCPUs (AMD EPYC, Intel Xeon).", "r²SCAN+rVV10 relaxation in our DFT code, 8 runs (100 atoms): 53 to 390 s each on 16 vCPUs (AMD EPYC, Intel Xeon).", "HSE06 single point in our DFT code (100 atoms): 10 s on one H200.", "HSE06 relaxation in our DFT code (100 atoms): 15 s on one H200.", "HSE06 relaxation in our DFT code, 3 runs (100 atoms): 325 to 1,786 s each on 16 vCPUs (AMD EPYC, Intel Xeon).", "HSE06 relaxation in our DFT code (100 atoms): 21 s on one H100.", "HSE06 search for a lower electronic state in our DFT code (100 atoms): 33 s on one H200.", "r²SCAN+rVV10 search for a lower electronic state in our DFT code, 2 runs (100 atoms): 293 to 482 s each on 16 vCPUs (Intel Xeon).", "screened hybrid single point in our DFT code (100 atoms): 30 s on one H200.", "screened hybrid single point with a search for a lower electronic state in our DFT code (100 atoms): 42 s on one H200.", "rev-vdW-DF2 single point in our DFT code (100 atoms): 35 s on 16 vCPUs (AMD EPYC).", "rev-vdW-DF2 relaxation with a search for a lower electronic state in our DFT code, 2 runs (100 atoms): 56 to 159 s each on 16 vCPUs (AMD EPYC).", "r²SCAN+rVV10 spin–orbit single point in our DFT code (100 atoms): 13 s on one H200.", "r²SCAN+rVV10 spin–orbit single point with a search for a lower electronic state in our DFT code (100 atoms): 12 s on one H200.", "HSE06 search for a lower electronic state in our DFT code (100 atoms): 1,049 s on 32 vCPUs (Intel Xeon).", "screened hybrid single point with a search for a lower electronic state in our DFT code (100 atoms): 1,351 s on 32 vCPUs (Intel Xeon).", "r²SCAN+rVV10 spin–orbit single point with a search for a lower electronic state in our DFT code (100 atoms): 399 s on 32 vCPUs (Intel Xeon)."]}